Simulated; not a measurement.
{"formula": "Bi3SbTe6", "space_group": "R-3m", "property": "lattice thermal conductivity", "of": {"temperature_K": 300}, "method": {"name": "the phonons' Boltzmann equation with three-phonon, four-phonon and isotope scattering, and wave-like tunnelling between branches, on forces from r²SCAN+rVV10", "program": "The DFT code, phono3py 4.13 and FourPhonon 1.3, with our own scripts for the force constants", "known_error": "In our test of r²SCAN+rVV10 near 300 K on 14 crystals of layers or chains, and none of molecules, it was typically a factor of 1.4 from the measured value, and mostly too high."}, "notes": ["The conductivity is the ordered model's. Scattering by disorder is left out, so the disordered alloy's may be several times lower, above all where it mixes unlike masses.", "The conductivity is a mean over directions, for the perfect lattice as it is at 0 K, whether or not that survives to this temperature.", "The force constants were fitted to the forces in 70 randomly displaced supercells, with Born charges found by perturbation theory with r²SCAN.", "Across weak bonds the value is the least sure: in three layered crystals, other random supercells moved it by 11 to 24%, and the ratio of the best direction to the worst by up to 37%.", "The strongest bonds set the cubic forces' share, which says little of a loosely held atom.", "The carriers' medians are weighted by the heat that each mode carries, and that of the free path needn't be the product of the other two. These medians follow whichever modes still carry the heat, so more scattering can raise them.", "The carriers' speed along a direction is only its part that way, and the figures that name no direction are of the mean.", "Branches are counted from the lowest at each wavevector.", "The phonons' mesh has 441 wavevectors, and a listed mode's share of the heat is that of all its equivalent wavevectors together. The modes nearest Γ also stand for the longer waves that the mesh misses, so their shares, and those of the lowest frequencies, depend on the mesh.", "Tunnelling between branches is in the conductivity, and is left out of the shares of the heat and of the medians. Tunnelling isn't calculated again for any figure in grains, with one isotope or without four-phonon scattering.", "The grains' walls are taken to scatter every phonon.", "Wavevectors q are in the reciprocal axes of the conventional cell.", "The vibrations are calculated without spin–orbit coupling, which can shift them with such heavy atoms.", "The remaining notes are on the crystal's structure and ground state.", "The ground state's band edges weren't searched for again with spin–orbit coupling, so its gap with that may be too wide. The ground state's two gaps alone don't show whether spin–orbit coupling has inverted the bands.", "Without spin–orbit coupling, the gap in r²SCAN+rVV10 of a compound of Pb, Bi or Po can be far wider than the real one, as it is in PbTe and Bi₂Te₃.", "With spin–orbit coupling a gap in r²SCAN+rVV10 is usually too narrow, unless the bands are inverted, so it needn't be nearer the real one than the gap without."], "structure": {"cell": {"a": 8.737, "c": 31.327}, "sites": [["Bi", "18h", 0.1659, 0.8341, 0.7316], ["Sb", "6c", 0, 0, 0.3972], ["Te", "3a", 0, 0, 0], ["Te", "6c", 0, 0, 0.2126], ["Te", "9e", 0.5, 0, 0], ["Te", "18h", 0.162, 0.838, 0.5481]], "relaxed_in": "r²SCAN+rVV10", "starting_structure": "an ordered model of a disordered alloy, made by putting other elements into a structure from the Materials Project or the Crystallography Open Database and relaxing it with the learned potential PET-OMat"}, "values": {"conductivity_W_per_m_K": 1.2, "conductivity_by_axis_W_per_m_K": {"a": 1.6, "b": 1.6, "c": 0.59}, "isotopically_pure_conductivity_W_per_m_K": 1.2, "conductivity_in_100_nm_grains_W_per_m_K": 0.89, "lattice_thermal_diffusivity_mm2_per_s": 1.1, "isochoric_heat_capacity_MJ_per_m3_K": 1.18, "heat_carriers": {"median_free_path_nm": 32, "median_speed_km_per_s": 1.3, "median_lifetime_ps": 23, "percent_of_heat_capacity_that_carries_half_the_heat": 0.91}, "heat_carriers_along_the_best_direction": {"median_speed_km_per_s": 1.1, "median_lifetime_ps": 21, "percent_of_heat_capacity_that_carries_half_the_heat": 0.64}, "heat_carriers_along_the_worst_direction": {"median_speed_km_per_s": 0.86, "median_lifetime_ps": 63, "percent_of_heat_capacity_that_carries_half_the_heat": 0.12}, "frequency_below_which_heat_is_carried_cm-1": {"50%": 21, "90%": 60}, "percent_of_heat_by_frequency_cm-1": {"0 to 10": 14, "10 to 20": 31, "20 to 30": 29, "30 to 40": 9, "40 to 50": 5, "50 to 60": 3, "60 to 70": 1, "70 to 80": 1, "80 to 90": 2, "90 to 100": 2, "over 100": 4}, "percent_of_heat_by_branch": {"1": 30, "2": 23, "3": 27, "4": 1, "5": 1, "6": 1, "7 to 60": 18}, "modes_that_carry_the_most_heat": [{"branch": 3, "at": "q = (1/7, 0, 0)", "equivalent_wavevectors": 6, "frequency_cm-1": 19, "speed_km_per_s": 2.9, "lifetime_ps": 37, "percent_of_heat": 5.1}, {"branch": 3, "at": "q = (0, 1/7, 1/3)", "equivalent_wavevectors": 6, "frequency_cm-1": 18, "speed_km_per_s": 2.5, "lifetime_ps": 56, "percent_of_heat": 4.8}, {"branch": 3, "at": "q = (0, 0, 1/3)", "equivalent_wavevectors": 2, "frequency_cm-1": 8, "speed_km_per_s": 2.0, "lifetime_ps": 320, "percent_of_heat": 3.7}, {"branch": 1, "at": "q = (1/7, 0, 0)", "equivalent_wavevectors": 6, "frequency_cm-1": 10, "speed_km_per_s": 1.7, "lifetime_ps": 65, "percent_of_heat": 3.2}, {"branch": 2, "at": "q = (1/7, 0, 1/3)", "equivalent_wavevectors": 6, "frequency_cm-1": 10, "speed_km_per_s": 1.4, "lifetime_ps": 120, "percent_of_heat": 3.2}, {"branch": 1, "at": "q = (1/7, 0, 1/3)", "equivalent_wavevectors": 6, "frequency_cm-1": 9, "speed_km_per_s": 1.2, "lifetime_ps": 140, "percent_of_heat": 2.7}, {"branch": 2, "at": "q = (1/7, 0, 0)", "equivalent_wavevectors": 6, "frequency_cm-1": 11, "speed_km_per_s": 1.7, "lifetime_ps": 55, "percent_of_heat": 2.6}, {"branch": 3, "at": "q = (1/7, 0, 1/3)", "equivalent_wavevectors": 6, "frequency_cm-1": 21, "speed_km_per_s": 2.6, "lifetime_ps": 27, "percent_of_heat": 2.4}], "heat_capacity_weighted_anharmonic_linewidth_percent_of_frequency": 2.6, "cubic_forces_at_classical_thermal_displacements_percent_of_harmonic": 21, "four_phonon_percent_of_heat_carrying_phonons_scattering": 7, "tunnelling_percent_of_conductivity": 15}, "measured": ["Measured on Bi1.5Sb0.5Te3 (alloy, R-3m): thermal conductivity 0.79 W/(m K) (single crystal, in the basal plane, 298 K, lattice part, p-type)."], "ground_state": {"method": "r²SCAN+rVV10", "program": "dft", "energy_above_hull_meV_per_atom": 0, "magnetic_order": "none"}, "notes_on_the_results": {"notes": ["The conductivity would be 7% higher without four-phonon scattering, and 1% lower in the relaxation-time approximation.", "Our own correction for the longest sound waves, which phono3py's mesh samples poorly, gives 11% of the conductivity.", "A separate calculation of its harmonic spectrum, by frozen waves, found no imaginary mode at its own wavevectors."]}, "run_times": {"this_property": ["Drawing of randomly displaced supercells: 1 s on 4 vCPUs (Intel Xeon).", "r²SCAN+rVV10 single point, 74 runs: from 20 s (60 atoms, 4 k-points) to 3.1 min (100 atoms, 4 k-points) on 16 vCPUs, summing to 98 min.", "r²SCAN DFPT permittivity and Born charges with their ground state (20 atoms, 108 k-points, 108-point k-mesh for the density and further k-points of its own for the field's response): 6.7 min on 16 vCPUs (AMD EPYC).", "phono3py and FourPhonon, phonon Boltzmann transport with three-phonon scattering and randomly sampled four-phonon processes, after a fit of force constants to given forces (20 atoms, 441 three-phonon q-points): 7.9 min on 16 vCPUs (Intel Xeon).", "Together these used 30 vCPU-hours."]}}